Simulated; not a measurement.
{"formula": "SiP2O7", "space_group": "Pa-3", "property": "the electronic and static permittivities, Born charges and optical vibrations at Γ", "method": {"name": "the dielectric response, starting from the crystal as relaxed in PBE", "program": "our DFT code", "run_in": "PBE", "as_run": ["Our DFT code calculated the response to a field and the vibrations at Γ by perturbation theory in PBE, for the relaxed crystal."], "by_quantity": ["birefringence: PBE, of the electrons alone, at long wavelengths; in size", "refractive index: PBE, of the electrons alone, at long wavelengths"], "in_general": "Perturbation theory gives the electronic permittivity and, except in most magnets, the Born charges. Where it can't take the ground state's functional, another stands in. Harmonic vibrations give the ions' part. Against measurements, r²SCAN's electronic permittivity was typically 5% off (HSE06's 2%), at worst 31% high or 66% low, and the top frequency 3%. Across 120 crystals, r²SCAN's static permittivity was typically 4% off below 20, and 21% above. Our DFT code gives the electrons' response and force constants. A repeat uses VASP. Our own scripts take slopes where runs give only forces or Berry phases, impose symmetry and sum rules, find the modes, and apply Gonze and Lee's formulas.", "caveats": ["This is the small average cell, with straight P–O–P links. The real cubic crystal has a cell 27 times as large, in which most are bent."]}, "notes": ["Our DFT code calculated the response to a field and the vibrations at Γ by perturbation theory in PBE, for the relaxed crystal."], "structure": {"cell": {"a": 7.741}, "sites": [["Si", "4a", 0, 0, 0], ["P", "8c", 0.3808, 0.3808, 0.3808], ["O", "4b", 0.5, 0.5, 0.5], ["O", "24d", 0.061, 0.6947, 0.3977]], "relaxed_in": "PBE", "starting_structure": "a calculated one from the Materials Project"}, "values": {"electronic_permittivity": 2.71, "static_permittivity": 7.2, "refractive_index": 1.645, "birefringence": 0, "lowest_optical_vibration_at_Γ_in_cm⁻¹": 89, "highest_vibration_at_Γ_without_the_longitudinal_shift_in_cm⁻¹": 1305, "highest_vibration_at_Γ_with_the_longitudinal_shift_in_cm⁻¹": 1305}, "notes_on_the_results": {"notes": ["Electronic permittivity ε∞, with the ions held: 2.71. Well below the gap and above the vibrations, the mean gives a refractive index of 1.645.", "Born charges in e, as means over directions: Si +4.65, P +3.90, O1 −1.94 (principal values −4.07, −0.87 and −0.87), O2 −1.75 (principal values −3.13, −1.09 and −1.04).", "Static permittivity, with the ions free and the cell held: 7.16. Of the 4.45 that the ions add to the mean, 2.38 comes from the vibration at 411 cm⁻¹ (kinetic energy 55% O and 38% Si) and 0.84 from that at 418 cm⁻¹ (67% O, 17% Si and 16% P). The lowest vibration that adds 0.1 or more is at 129 cm⁻¹ (92% O), and adds 0.12. The polar vibrations' mean frequency, weighted by what each adds and taken over inverse squares, is 392 cm⁻¹. That leaves out those under 129 cm⁻¹, which together add only 0.07.", "Optical vibrations at Γ, without the longitudinal shift, run from 89 to 1305 cm⁻¹, and number 117. The lowest one's kinetic energy is 85% O, and the highest one's 69% O and 31% P. With the field that a long polar wave brings, the polar vibrations reach 1292 cm⁻¹ at most, so the highest frequency is still the 1305 of one that isn't polar."]}, "run_times": {"this_calculation": ["Our DFT code, PBE DFPT Γ-point phonons, permittivity and Born charges with their ground state (40 atoms, 3×3×3 k-mesh): 92 s on 16 vCPUs (AMD EPYC)."]}}